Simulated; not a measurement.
{"formula": "Co3N", "space_group": "P6_322", "property": "phonon-limited electrical resistivity", "method": {"name": "An attempt at harmonic phonons and their coupling to each spin's electrons by linear response in PBEsol, without spin–orbit coupling, and then at the Boltzmann equation with the spins held as they came out, whose result our own script scales to the converged plasma energies", "program": "dft"}, "notes": ["Magnons and disorder of the spins are left out. They add to the resistivity and mix the two spins' currents, the more so the nearer the ordering temperature is, which isn't calculated here.", "These numbers are for spins that are held in order, which can itself make directions differ. If the real crystal orders only below 300 K, or not at all, then at 300 K its current isn't polarised, and any disordered moments may scatter more than the phonons do.", "It's in PBEsol since the DFT code's linear response in r²SCAN doesn't take magnets.", "The remaining notes are on the crystal's structure and ground state.", "r²SCAN can give a metal moments that are too large, or that the real one lacks, and can choose the wrong order.", "r²SCAN puts the magnetic metals Cr, Fe and Co too low in energy beside many of their compounds, so this crystal's energy above the hull may be too high."], "caution": "Some of these results are doubtful; see the notes after them.", "structure": {"cell": {"a": 4.538, "c": 4.339}, "sites": [["Co", "6g", 0.3263, 0, 0], ["N", "2c", "1/3", "2/3", 0.25]], "relaxed_in": "r²SCAN", "starting_structure": "a calculated one from the Materials Cloud three-dimensional crystals database, as copied in the data set Massive Atomic Diversity"}, "values": {"resistivity_300K_microohm_cm": null}, "ground_state": {"method": "r²SCAN", "program": "dft", "energy_above_hull_meV_per_atom": 174, "magnetic_order": "antiferromagnetic"}, "notes_on_the_results": {"notes": ["No value is given. PBEsol loses or turns 46% of its moments, so the response would be of another state than the ground state's. Either state may be the real one.", "The run's numbers follow all the same. They may be far off.", "The DFT code relaxed the crystal again in PBEsol, starting from the ground state's magnetic order, where its volume is 5.0% smaller. The moments within its atoms' spheres are 46% below the ground state's. Linear response gave its harmonic phonons and their coupling to each spin's electrons, on a mesh that stands for a supercell 12 Å wide.", "With the spins held as they came out, the Boltzmann equation gives a perfect crystal 132 μΩ cm from phonons at 300 K, as the inverse of its mean conductivity. It is 180 in the plane of a and b, and 86.3 along c. The mean free path, weighted by the current, is 1.16 nm. That is so short that a real crystal's resistivity would begin to saturate.", "Carriers, in PBEsol: those of each spin have a plasma energy of 1.43 eV and 0.62 states per eV per atom, with λ = 0.47 and λ_tr = 0.47. λ_tr counts each collision by how much it turns the current.", "The two spins conduct alike along every direction, so the current isn't polarised.", "By Drude's formula, the resistivity is scaled from the plasma energies on the Fermi surface's mesh to the converged ones. On half as many points along each axis of that mesh, it differs by up to 3%. For a spin that carries much of the current, the density of states on the mesh for the Fermi surface is 6% below the converged one, so λ is probably about as much too low. The phonons' own mesh wasn't refined. At q = (0, 0, 0.25) and q = (0.5, 0, 0.25) in the reciprocal axes of the cell that is given, where a distortion would double the magnetic cell, the phonons are merely interpolated, so an instability there could be missed.", "The remaining notes are on the crystal's structure and ground state.", "In its magnetic order, a distortion shifts atoms by up to 0.03 Å, which is averaged out in the structure that is given."], "on_the_method": {"known_error": "It leaves out magnons and disorder of the spins, and in our tests it gave 0.24 to 0.79 times the measured resistivities of seven magnets that are ordered at 300 K, and Fe's current a polarisation of 21%, against 77% measured in a film (arXiv:2412.20531). Those runs had passed the checks that this one failed."}}, "run_times": {"this_property": ["PBEsol single point (16 atoms, 75 k-points, spin-polarised): 9 s on 4 vCPUs (AMD EPYC).", "PBEsol single point (16 atoms, 726 k-points, spin-polarised): 15 s on 16 vCPUs (AMD EPYC).", "PBEsol relaxation (16 atoms, 320 k-points, spin-polarised, 6 steps): 18 s on 16 vCPUs (AMD EPYC).", "PBEsol DFPT electron–phonon coupling with its ground state and Boltzmann resistivity (16 atoms, 324 k-points, 12-point q-mesh, 6,144-point fine k- and q-mesh, spin-polarised): 8.6 h on 60 vCPUs (Intel Xeon).", "Together these used 515 vCPU-hours."]}}